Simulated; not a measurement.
{"formula": "BaZn2SnSi", "space_group": "I4mm", "property": "Mössbauer parameters", "of": {"nucleus": "119Sn"}, "method": {"name": "r²SCAN", "program": "dft", "known_error": "In our tests its isomer shifts missed 27 measured ones by 0.12 mm/s on average, and its splittings were typically a quarter off, and too large for tin(II)."}, "notes": ["The parameters are for atoms at rest. Velocities are for the γ ray of 23.87 keV. The splitting has the sign of eQVzz, for the excited level's tabulated quadrupole moment Q of −132 mb (Stone, IAEA, INDC(NDS)-0833, 2021).", "The isomer shift is against CaSnO₃ or SnO₂, from the density at the nucleus by a straight line that is fitted to the measured shifts of 27 sites. How well it ranks similar crystals hasn't been tested.", "Spin–orbit coupling is left out, which can move the gradients at and beside Sn. In our tests it moved some heavy elements' by next to nothing, and Bi's in Bi₂Se₃ by over half."], "values": {"sites": {"Sn": {"isomer_shift_mm_per_s": 1.83, "quadrupole_splitting_mm_per_s": -0.83, "Vzz_1e21_V_per_m2": 10.1, "asymmetry": 0, "Vzz_axis": "along c (towards a neighbouring Si)"}}}, "structure": {"cell": {"a": 4.642, "c": 10.723}, "sites": [["Ba", "2a", 0, 0, 0], ["Zn", "4b", 0, 0.5, 0.2384], ["Sn", "2a", 0, 0, 0.3761], ["Si", "2a", 0, 0, 0.6268]], "relaxed_in": "r²SCAN", "starting_structure": "a calculated one from the Open Quantum Materials Database"}, "ground_state": {"method": "r²SCAN", "program": "dft", "energy_above_hull_meV_per_atom": 36, "magnetic_order": "none"}, "notes_on_the_results": {"notes": ["By Löwdin's projections, Sn's valence shell holds 1.46 s and 3.40 p electrons, of which the p orbital along the axis of Vzz holds 0.97 electrons, and the two across it 1.21 each on average. These counts move charge from anions to cations, so they compare only between sites with like neighbours, and to about 0.03 electron. In our tests such counts followed large changes of a gradient, but not always those of about 10%. In a few test crystals an s electron was worth about +3.6 mm/s of shift, and a p electron −0.4."]}, "run_times": {"this_property": ["r²SCAN single point with electric field gradients (5 atoms, 3,888 k-points): 14 s on 16 vCPUs (AMD EPYC).", "r²SCAN single point with electric field gradients (5 atoms, 1,600 k-points): 21 s on 4 vCPUs (AMD EPYC).", "r²SCAN single point (5 atoms, 864 k-points): 19 s on 4 vCPUs (AMD EPYC).", "Together these used 6.4 vCPU-minutes."]}}